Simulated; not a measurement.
{"formula": "Y6WO12", "space_group": "R-3", "property": "point defect", "of": {"defect": "interstitial H"}, "method": {"name": "DD-RSH-CAM supercell at one k-point, with the atoms held where r²SCAN left them after a search in PBEsol, and corrected for its size", "program": "VASP 6.6.1, with our DFT code for the band gap and the permittivities, and pydefect 0.10.1 for the correction", "known_error": "Hydrogen's levels were 0.13 eV from measured ones on average in eight semiconductors, though in wide gaps it came out deep where a shallow state is also seen."}, "notes": ["Charges from +1 to −3 were calculated, in a supercell of 76 atoms whose images lie 9.8 Å apart. There, at one mean-value k-point, away from Γ, VASP relaxed 17 defect structures with PBEsol, and then, with r²SCAN, the best at each charge that the defect held. A relaxation stops, often at its first step in the second functional, once it is predicted to gain under 4 meV more in the first or 8 meV in the second, and that gain is counted. One that runs out of steps may have up to 50 meV left. The size correction (after Kumagai and Oba) uses a static permittivity of 17 to 25 by axis.", "Only its likeliest places were calculated, so a lower one may have been missed. Only the nearest neighbours are listed, so longer bonds may be left out.", "The remaining notes are on the crystal's structure and ground state.", "In a wide-gap oxide of Ti, V, Nb, Ta, Mo or W, the gap in r²SCAN is typically 0 to 15% below the measured edge of absorption, by our tests."], "values": {"host_band_gap_eV": 5.79, "stable_charges": [1, 0, -1], "transition_levels": [{"charges": "+1/0", "above_valence_band_eV": 4.15, "below_conduction_band_eV": 1.64}, {"charges": "0/-1", "above_valence_band_eV": 5.08, "below_conduction_band_eV": 0.72}]}, "structure": {"cell": {"a": 9.762, "c": 9.324}, "sites": [["Y", "18f", 0.0419, 0.2545, 0.6439], ["W", "3a", 0, 0, 0], ["O", "18f", 0.0318, 0.2234, 0.4002], ["O", "18f", 0.0374, 0.1824, 0.8878]], "relaxed_in": "r²SCAN", "starting_structure": "a measured one from the Crystallography Open Database"}, "ground_state": {"method": "r²SCAN", "program": "our DFT code", "energy_above_hull_meV_per_atom": 0, "magnetic_order": "none"}, "notes_on_the_results": {"notes": ["VASP then ran DD-RSH-CAM on three of the defect's structures and on the perfect cell, with the atoms held. Those are the states that were stable in r²SCAN or might become so, and the hybrid hasn't tested any other charge. The valence-band top is the perfect cell's highest level, moved by r²SCAN's step from its k-point to the true top, and the gap of 5.8 eV is DD-RSH-CAM's by our DFT code. These values leave out spin–orbit coupling, which narrows the ground state's gap by 0.09 eV. DD-RSH-CAM's share of exact exchange falls from 100% at short range to 24% at long range, which is the inverse of the crystal's electronic permittivity, and is half way between at 0.3 Å. Where a band edge is made of d levels whose shell isn't full, DD-RSH-CAM's gap can be far too wide: by 1 to 3 eV in the monoxides from MnO to NiO (Liu et al., 2020, J. Phys.: Condens. Matter 32, 015502). In our tests it is 0.7 eV too wide in TiO₂, whose shell is empty, and in LiCoO₂, whose cobalt has no moment, it is 6.5 eV where HSE06 gives 4.2.", "As the Fermi level rises through the gap, the defect's charge goes from +1 to 0, then −1. (+1/0) lies 4.15 eV above the valence-band top and 1.64 eV below the conduction-band bottom. (0/−1) lies 5.08 eV above the valence-band top and 0.72 eV below the conduction-band bottom.", "Counting from the valence-band top, the study from r²SCAN's energies, in HSE06's gap of 4.5 eV, has (+1/−1) at 3.54 eV. That puts (+1/−1) 1.00 eV below HSE06's conduction-band bottom.", "At a charge of +1, it has 1 O at 0.98 Å. At a charge of 0, with one unpaired electron and 87% of the atoms' spin on one W, it has 1 O at 0.98 Å. At a charge of −1, it has 3 Y at 2.11 Å and 3 O at 2.40 Å."]}, "run_times": {"this_property": ["Our DFT code, r²SCAN DFPT permittivity and Born charges with their ground state (19 atoms, 54 k-points, further k-points of its own for the field's response): 11 s on 16 vCPUs (AMD EPYC).", "Our DFT code, RPA@r²SCAN dielectric matrix at one q-point with its ground state (19 atoms, 4 k-points, 1,070 empty bands, 150 eV screening cutoff): 20 s on 16 vCPUs (AMD EPYC).", "Our DFT code, DD-RSH-CAM single point (19 atoms, 3×3×3 k-mesh): 34 s on 16 vCPUs (AMD EPYC).", "Our DFT code, DD-RSH-CAM's screened stand-in single point with band energies (19 atoms, 3×3×3 k-mesh, bands at 4 k-points): 1.9 min on 16 vCPUs (AMD EPYC).", "Our DFT code, r²SCAN single point (19 atoms, 54 k-points): 8 s on 4 vCPUs (Intel Xeon).", "Our DFT code, HSE06 single point with band energies (19 atoms, 3×3×3 k-mesh, bands at 4 k-points): 59 s on 16 vCPUs (AMD EPYC).", "Our DFT code, r²SCAN single point with band energies (19 atoms, 100 k-points, bands at 4 k-points): 12 s on 4 vCPUs (AMD EPYC).", "Our DFT code, r²SCAN DFPT Γ-point phonons, permittivity and Born charges with their ground state (19 atoms, 54 k-points, further k-points of its own for the field's response): 30 s on 16 vCPUs (AMD EPYC).", "pydefect, finite-size charge corrections, 19 runs: 2 to 3 s each on 4 vCPUs (AMD EPYC), summing to 39 s.", "Its runs, timed or not, include those on the perfect crystal, and the semilocal search for the defect's structures."]}}